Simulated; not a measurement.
{"formula": "Pd2Au3In", "space_group": "Fddd", "property": "electric field gradients and quadrupole couplings", "method": {"name": "r²SCAN", "program": "our DFT code", "known_error": "These runs use's own PAW data, which differ from the ground state's."}, "notes": ["The gradients are for atoms at rest. Vzz is the tensor's principal value of largest size. A coupling is the size of eQVzz/h, for the isotope's tabulated quadrupole moment Q (Stone, IAEA, INDC(NDS)-0833, 2021). A site's number counts its element's sites in the structure's order.", "Spin–orbit coupling is left out, which can move the gradients at and beside Au and In. In our tests it moved some heavy elements' by next to nothing, and Bi's in Bi₂Se₃ by over half."], "caution": "Some of these results are doubtful; see the notes after them.", "structure": {"origin_choice": 2, "cell": {"a": 5.819, "b": 8.067, "c": 17.35}, "sites": [["Pd", "16g", 0.125, 0.125, 0.4571], ["Au", "8a", 0.125, 0.125, 0.125], ["Au", "16g", 0.125, 0.125, 0.2907], ["In", "8b", 0.125, 0.125, 0.625]], "relaxed_in": "r²SCAN", "starting_structure": "a calculated one from the Alexandria database"}, "values": {"sites": {"Pd": {"Vzz_1e21_V_per_m2": -2.33, "asymmetry": 0.15, "isotope": "105Pd", "quadrupole_coupling_size_MHz": 37.1, "highest_NQR_line_MHz": 11.1}, "Au1": {"Vzz_1e21_V_per_m2": 11.1, "asymmetry": 0.34, "Vzz_axis": "along a (towards a neighbouring In)", "isotope": "197Au", "quadrupole_coupling_size_MHz": 147, "highest_NQR_line_MHz": 74.7}, "Au2": {"Vzz_1e21_V_per_m2": 4.87, "asymmetry": 0.65, "Vzz_axis": "at 61° to its shortest bond (to Au)", "isotope": "197Au", "quadrupole_coupling_size_MHz": 64.4, "highest_NQR_line_MHz": 34.4}, "In": {"Vzz_1e21_V_per_m2": 4.17, "asymmetry": 0.29, "isotope": "115In", "quadrupole_coupling_size_MHz": 77.8, "highest_NQR_line_MHz": 12.9}}}, "ground_state": {"method": "r²SCAN", "program": "our DFT code", "energy_above_hull_meV_per_atom": 44, "magnetic_order": "none"}, "notes_on_the_results": {"notes": ["At Au2, a coarser mesh of k-points changes the gradient by 8%.", "By Löwdin's projections in our DFT code, Au1's d orbitals hold 9.73 electrons, and dxy + dx²−y² − (dxz + dyz)/2 − dz² is +0.04, with z along the axis of Vzz; Au2's d orbitals hold 9.72 electrons, and dxy + dx²−y² − (dxz + dyz)/2 − dz² is +0.03, with z along the axis of Vzz. These counts move charge from anions to cations, so they compare only between sites with like neighbours, and to about 0.03 electron. A positive imbalance makes Vzz more positive, but uneven p orbitals, which aren't counted, often outweigh it.", "The gradient at Pd is what is left of large parts that cancel. In our repeats of gradients over 0.3 × 10²¹ V/m² that passed our other checks, our DFT code's and VASP's sizes differed by over a quarter at 3 of 36 sites of Pd.", "The gradient at Au1 and Au2 is less sure than the known error says. Those of linear gold(I) were 11 to 38% too small, and those of square-planar gold(III) up to 1.9 mm/s off, most of all where the measured one is near zero.", "At Pd and In, a coarser mesh of k-points may change the gradient by up to a quarter, or by 0.04 × 10²¹ V/m² where it is small."]}, "run_times": {"this_property": ["Our DFT code, r²SCAN single point with electric field gradients (12 atoms, 1,008 k-points): 2.3 min on 4 vCPUs (Intel Xeon).", "Our DFT code, r²SCAN single point with electric field gradients on a coarser k-mesh as a check (12 atoms, 432 k-points): 93 s on 4 vCPUs (Intel Xeon).", "Our DFT code, r²SCAN single point (12 atoms, 432 k-points): 1.8 min on 4 vCPUs (Intel Xeon).", "Together these used 23 vCPU-minutes."]}}